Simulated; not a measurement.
{"formula": "NaIn2PuBr6", "space_group": "R3", "property": "magnetic ordering temperature, exchange couplings and magnons", "method": {"name": "r²SCAN+U (U = 1 eV on Pu) fit to collinear orders' energies, with a classical Monte Carlo", "program": "The DFT code and UppASD 6.0.2", "known_error": "Our tests had too few crystals with such spins to give its error."}, "notes": ["These values belong to the calculated collinear order, which may well not be the real one, and another order would have others.", "The couplings are from the energies of collinear orders, with the relaxed crystal held. 10 runs were made, in cells of up to 40 atoms. The k-meshes have 12 to 18 points. The order's distortion, which is averaged out of the structure, is left out of these runs too. It lowers the calculated order, so the model can understate that order's stability and its ordering temperature.", "The Curie–Weiss temperature is much rougher than an ordering temperature, and can have the wrong sign where couplings compete.", "With the same couplings, quantum spins S would have mean-field and Curie–Weiss temperatures (S + 1)/S times as large as these classical ones.", "With a U the couplings and magnons may still be too strong. Classical spins order too low, which can hide that in the temperature.", "The remaining notes are on the crystal's structure and ground state.", "r²SCAN+U can choose the wrong magnetic order, or give one to a crystal that really has none."], "caution": "Some of these results are doubtful; see the notes after them.", "values": {"curie_temperature_K": null}, "structure": {"cell": {"a": 7.975, "c": 19.555}, "sites": [["Na", "3a", 0, 0, 0], ["In", "3a", 0, 0, 0.2144], ["In", "3a", 0, 0, 0.719], ["Pu", "3a", 0, 0, 0.5046], ["Br", "9b", 0.0084, 0.4182, 0.7621], ["Br", "9b", 0.0241, 0.6066, 0.2634]], "relaxed_in": "r²SCAN+U (U = 1 eV on Pu)", "starting_structure": "a calculated one from the Alexandria database"}, "ground_state": {"method": "r²SCAN+U", "program": "dft", "energy_above_hull_meV_per_atom": 13, "magnetic_order": "ferromagnetic", "kind_of_order_is_decided_in_this_method": false}, "notes_on_the_results": {"notes": ["The fit is too poor for any of the figures below to be given as a value. Such a misfit comes from couplings of more than two spins, from orbitals that are filled differently in different orders, or from longer couplings than could be fitted.", "They are fitted to E = −Σ J e·e over pairs of unit vectors, so a positive J favours parallel spins. There are 2 couplings, out to 8.0 Å, which take in those of longer bonds. Of the couplings, 1 is too small to tell from none, and taken as none. The fit misses the energies by 0.03 meV per spin, where those energies span 0.09 meV per spin. The spins are Pu 5.0 μB, by the orders' net moments. Spin–orbit coupling is left out, and the functional describes the f moments of Pu badly, so what follows may be far from the truth.", "The chief couplings in meV, each with the first atom's number of such neighbours: Pu–Pu +0.01 (6 at 7.98 Å).", "All of one atom's couplings add up to: Pu +0.08 meV.", "In the model this order is stable against every small turn, so no spiral, canting or other order lies lower.", "In a classical Monte Carlo (UppASD) it orders at 0.14 K, against 0.29 K in mean field. In one direction its order has next to no stiffness, since its layers or chains are hardly coupled or since couplings cancel, and a lone layer or chain of such spins never quite orders. So the Monte Carlo's figure is only an estimate: the temperature at which the order spreads across the finite sample that was simulated, or across one of its layers. Whether and where the real crystal orders would depend on its anisotropy and on quantum fluctuations, which are left out. The Curie–Weiss temperature is +0.29 K for these classical spins.", "Magnons, by UppASD's linear spin-wave theory without anisotropy: their band is 0.04 meV wide, and some spins twist almost freely, at least in one direction, so no stiffness is given for the long waves.", "The remaining notes are on the crystal's structure and ground state.", "The ground state's moments on plutonium are the spins alone, without the orbital moments that spin–orbit coupling brings. The real moments on plutonium, and their order, may be quite different, or they may vanish.", "The magnetic order is undecided, since the lowest states are too close to rank with confidence. The spins lie 8.0 Å or more apart and hardly couple, so they would be paramagnetic at all but the lowest temperatures.", "An order of the f orbitals strains the crystal by up to 0.2% and shifts atoms by up to 0.02 Å, which is averaged out in the structure that is given."]}, "run_times": {"this_property": ["r²SCAN+U single point, 8 runs (spin-polarised): from 33 s (20 atoms, 18 k-points) to 7.9 min (40 atoms, 12 k-points) on 16 vCPUs, summing to 24 min.", "r²SCAN+U single point, 2 runs (20 atoms, 16 k-points, spin-polarised): 3.0 to 5.5 min each on 4 vCPUs (Intel Xeon).", "UppASD, classical Heisenberg Monte Carlo temperature scan with the model's ground state and spin waves (1 spin and 3 couplings per cell, supercells of some thousands of spins): 28 s on 16 vCPUs (AMD EPYC).", "Together these used 7.1 vCPU-hours."]}}